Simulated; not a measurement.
{"subject": "Segregation of C to the coincidence interface of Ru(0001) with TiN(001)", "series": ["Guests at the coincidence interface of Ru(0001) with TiN(001), in which the guest changes", "C at the interfaces of Ru (hcp), in which the other material or the faces that meet changes"], "method": "Plane-wave PAW r²SCAN, at a cutoff of 510 eV, with no spin–orbit coupling, zero-point energy or entropy. The periodic cell has 184 sites and one guest for every 1.01 nm² of the interface, 9.8 Å from its images. Its size is fixed, and its second interface, whose atoms are held, is 12.9 Å away across the Ru. The learned potential PET-MAD proposed forms at the interface from 112 starts, and from more in a second search. r²SCAN relaxed 8 of those forms, mostly the likeliest to be lowest. The perfect crystal, in a cell of 96 sites, was searched likewise. The starts had the guest both on sites and in holes, and an atom that it replaces goes to the perfect crystal. A guest beside a vacancy wasn't tried, and a large one may lie lower there. Nor was it tried on the sites of the TiN or inside that, where it may lie lower. Relaxations ran to 0.015 eV/Å, looser than the program's default, on 4 k-points with a Gaussian smearing of 0.25 eV. Each energy is a single point on 26 k-points, at a smearing of 0.15 eV, with a search for lower electronic states, extrapolated to no smearing. In those the program solves a few k-points and interpolates to the rest, which isn't its default, and the search's trials take a coarser mesh. The other cells' meshes are about as dense. The other methods are such single points on r²SCAN's lowest structures, scaled to their own volume of Ru: PBEsol (480 eV, lengths × 0.9954) and RPBE (480 eV, lengths × 1.0116). Neighbours are an element's atoms up to 1.25 times as far as its nearest. A segregation energy is a form's energy less that of the guest's lowest form in the perfect crystal, so a negative one means that the interface binds it. Whether the guest would dissolve or precipitate isn't tested.", "known_errors": "In our tests on 6 cases at interfaces, twice the area moved the lowest segregation energy by 0.04 eV on average (8% of the mean size, and at most 0.11 eV), and the change in the work of separation by 0.07 eV on average (8% of the mean size, and at most 0.18 eV). Harder searches on other potentials found a form over 0.05 eV lower, in the bulk or at the interface, in none of 20 random cases, and on the faces in 4 of 20. None of those tests had a compound wire or SiO2. ", "lab_check": "Too few measurements could be compared to pass or fail our segregation energies at interfaces. Against the only one, a loosely measured enthalpy at Al's interface with Al₂O₃, r²SCAN bound the guest too weakly, by 57% of the measured size.", "clean_interface": {"method": "r²SCAN", "surface_cells_of_wire_and_partner": [16, 11], "angle_between_their_shortest_lattice_vectors_deg": 4.3, "wire_strain_percent": 0, "partner_principal_strains_percent": [3.1, -0.2], "wire_thickness_A": 12.9, "partner_thickness_A": 8.6, "wire_atoms_in_a_full_layer": 16, "wire_atoms_added_at_the_interface": 0, "wires_outer_layers": [{"atoms": 16, "spacing_from_the_partners_first_layer_A": 2.24}], "pairs_across_the_interface": {"Ru-N": {"shortest_A": 2.16, "within_2.6_A": {"pairs_per_nm2": 9.9, "mean_A": 2.26}}, "Ru-Ti": {"shortest_A": 2.44, "within_3.67_A": {"pairs_per_nm2": 48.4, "mean_A": 3.01}}}, "work_of_separation_J_m2": 2.11, "work_of_parting_one_layer_within_the_wire_J_m2": 4.99, "found_by": "learned potentials' searches over translations and the number of the wire's atoms, with the lowest forms relaxed in r²SCAN. The orientation and termination were chosen, and the interface was kept sharp."}, "in_the_perfect_crystal": [{"form": "interstitial", "r²SCAN": {"nearest_site_of_the_clean_cell_A": 1.89, "guest_to_neighbours_A": {"Ru": [2.0, 2.0, 2.0, 2.0, 2.0, 2.0]}, "guest_Voronoi_volume_A3": 8.0, "largest_move_of_the_host_A": 0.11, "guest_Bader_charge_e": -0.9}}, {"form": "off its site, with one Ru site left empty 1.6 Å away", "r²SCAN": {"site_without_the_guest": {"neighbours": "12 Ru at a mean 2.67 Å", "Voronoi_volume_A3": 13.5}, "guest_off_that_site_A": 1.59, "guest_to_neighbours_A": {"Ru": [1.97, 1.97, 1.97, 1.98, 2.2]}, "guest_Voronoi_volume_A3": 11.5, "largest_move_of_the_host_A": 0.08, "guest_Bader_charge_e": -0.77, "above_the_lowest_eV": 1.9}}], "at_the_interface": [{"form": "interstitial, on the plane", "such_places_per_nm2": 0.99, "r²SCAN": {"nearest_site_of_the_clean_cell_A": 1.23, "guest_to_neighbours_A": {"N": [1.36]}, "guest_Voronoi_volume_A3": 8.4, "largest_move_of_the_host_A": 0.33, "guest_Bader_charge_e": -0.13, "segregation_energy_eV": -1.04}}, {"form": "interstitial, 1.9 Å from the plane", "such_places_per_nm2": 0.99, "r²SCAN": {"nearest_site_of_the_clean_cell_A": 1.74, "guest_to_neighbours_A": {"Ru": [1.98, 2.0, 2.0, 2.02, 2.09, 2.1]}, "guest_Voronoi_volume_A3": 8.4, "largest_move_of_the_host_A": 0.31, "guest_Bader_charge_e": -0.9, "segregation_energy_eV": -0.91}}, {"form": "interstitial, 1.9 Å from the plane", "such_places_per_nm2": 0.99, "r²SCAN": {"nearest_site_of_the_clean_cell_A": 1.83, "guest_to_neighbours_A": {"Ru": [1.98, 2.0, 2.02, 2.03, 2.07, 2.14]}, "guest_Voronoi_volume_A3": 8.5, "largest_move_of_the_host_A": 0.19, "guest_Bader_charge_e": -0.89, "segregation_energy_eV": -0.9}}, {"form": "interstitial, 1.9 Å from the plane", "such_places_per_nm2": 0.99, "r²SCAN": {"nearest_site_of_the_clean_cell_A": 1.82, "guest_to_neighbours_A": {"Ru": [1.99, 1.99, 2.0, 2.01, 2.07, 2.14]}, "guest_Voronoi_volume_A3": 8.4, "largest_move_of_the_host_A": 0.22, "guest_Bader_charge_e": -0.89, "segregation_energy_eV": -0.89}}, {"form": "interstitial, on the plane", "such_places_per_nm2": 0.99, "r²SCAN": {"nearest_site_of_the_clean_cell_A": 1.28, "guest_to_neighbours_A": {"N": [1.36]}, "guest_Voronoi_volume_A3": 8.4, "largest_move_of_the_host_A": 0.43, "guest_Bader_charge_e": -0.13, "segregation_energy_eV": -0.88}}, {"form": "interstitial, 1.9 Å from the plane", "such_places_per_nm2": 0.99, "r²SCAN": {"nearest_site_of_the_clean_cell_A": 1.72, "guest_to_neighbours_A": {"Ru": [1.98, 1.99, 2.01, 2.05, 2.08, 2.12]}, "guest_Voronoi_volume_A3": 8.5, "largest_move_of_the_host_A": 0.33, "guest_Bader_charge_e": -0.9, "segregation_energy_eV": -0.77}}], "lowest_form": {"segregation_energy_eV": {"r²SCAN": -1.04, "PBEsol": -1.09, "RPBE": -1.0}, "agreement": "The methods agree on the sign. In r²SCAN, PBEsol and RPBE the interface binds the guest. They span 0.09 eV, or 8% of the largest."}, "cohesion": {"method": "The cell is parted between its two materials by 13 Å of vacuum, with a dipole correction, and relaxed. The change in the work of separation is the guest's energy on the faces less that in its lowest form at the interface (Rice and Wang's measure), so a positive one strengthens it and a negative one embrittles it. This is ideal brittle parting, with no plasticity, and it matters only as far as the guest gathers there. r²SCAN relaxed 7 of the potential's forms on the faces. The two materials stay joined at the cell's second interface.", "lab_check": "This sort missed its lab check, of the sign of a guest's effect on adhesion. With the guest in the lowest form that counted on either face, r²SCAN (in some cases r²SCAN+rVV10) had the right sign in 12 of 13 cases where it lowers a measured adhesion, and in 6 of 11 where it raises one (3 of 11 before we found values on oxides' faces unsound, and stopped counting them). With the guest kept on the wire's face those were 9 of 13 and 9 of 11. Most of the measurements are loose, and a bare face can be far more reactive than a real one.", "with_the_guest_on_the_face_of_the_wire": {"form": "added, 1.0 Å beyond the outermost plane of the face of Ru", "r²SCAN": {"guest_to_neighbours_A": {"Ru": [1.92, 1.92, 1.92]}, "largest_move_of_the_host_A": 0.12, "guest_Bader_charge_e": -0.68, "change_in_work_function_eV": 0.14, "segregation_energy_eV": -1.78}, "change_in_work_of_separation_eV_per_guest": {"r²SCAN": -0.74, "PBEsol": -0.53, "RPBE": -0.59}, "at_this_coverage": {"r²SCAN": {"J_m2": -0.12, "percent_of_the_clean_work": -5.5}}, "agreement": "The methods agree on the sign. In r²SCAN, PBEsol and RPBE it lowers the work of separation of the interface. They span 0.21 eV, or 28% of the largest."}, "with_the_guest_on_the_face_of_the_other_material": {"form": "added, 1.1 Å beyond the outermost plane of the face of TiN", "r²SCAN": {"guest_to_neighbours_A": {"N": [1.29]}, "largest_move_of_the_host_A": 0.16, "guest_Bader_charge_e": 0.01, "change_in_work_function_eV": 0.62, "segregation_energy_eV": 0.53}, "change_in_work_of_separation_eV_per_guest": {"r²SCAN": 1.57, "PBEsol": 1.82, "RPBE": 1.61}, "at_this_coverage": {"r²SCAN": {"J_m2": 0.25, "percent_of_the_clean_work": 11.8}}, "agreement": "The methods agree on the sign. In r²SCAN, PBEsol and RPBE it raises the work of this parting, which isn't the easiest. They span 0.25 eV, or 14% of the largest."}}, "structure": {"about": "The lowest form at the interface, relaxed in r²SCAN, in Å, from the guest outwards. The interface is normal to z.", "cell": [[-2.704, 9.368, 0.0], [-10.817, 0.0, 0.0], [-0.429, -0.502, 21.452]], "atoms": "C 0.00 0.00 0.00; N 0.11 0.30 1.32; Ru 1.39 0.62 -1.24; Ru -1.37 0.64 -1.29; Ru 0.01 -1.68 -1.27; Ti -0.29 -1.95 1.22; Ti -2.05 0.90 1.14; Ti 2.34 -0.06 1.16; Ti 0.62 2.57 1.12; N -2.33 -1.39 1.21; N 1.93 -2.13 1.15; Ru -0.05 2.96 -1.26; Ti 0.15 0.37 3.29; Ru -2.70 -1.71 -0.91; Ru 2.61 -1.82 -0.99; Ru 0.00 -0.18 -3.36; N -1.60 2.92 1.14; N 2.63 2.17 1.19; N -0.21 -1.77 3.28; N -1.95 0.82 3.27; N 2.25 -0.03 3.27; Ru 2.71 2.83 -0.96; Ru -2.60 2.97 -1.09; Ru 1.34 2.18 -3.25; N -0.64 -3.93 1.18; N 0.52 2.53 3.25; Ru -1.37 2.16 -3.33; Ru -4.05 0.69 -0.91; Ru 4.06 0.46 -1.01; Ru 2.71 -0.23 -3.24; Ti -2.31 -1.32 3.29; Ru -2.76 -0.21 -3.22; Ru -1.39 -2.54 -3.20; Ru -1.27 -4.03 -0.97; Ti 1.89 -2.18 3.25; Ru 1.35 -2.52 -3.30; N -4.04 1.17 1.21; Ru 1.33 -4.07 -1.32; N 4.33 -0.40 1.20; Ti -2.74 -3.49 1.23; Ti -4.41 -0.94 1.23; Ti -1.55 2.95 3.27; Ti 2.61 2.12 3.29; Ti 1.58 -4.39 1.10; Ti 4.01 -2.56 1.19; Ti 4.69 1.69 1.21; Ti -0.58 -3.89 3.31; Ti -3.70 3.40 1.21; Ti -4.03 1.22 3.32; Ti 3.00 4.29 1.21; N 0.16 0.41 5.38; Ti 4.34 -0.42 3.32; N -2.67 -3.46 3.32; Ru 4.05 2.12 -3.11; N -4.39 -0.89 3.31; Ru 0.00 4.50 -3.29; Ru -4.08 2.17 -3.12; Ru 1.35 0.58 -5.38; N 1.51 -4.29 3.24; Ru -1.39 0.57 -5.38; Ti -0.20 -1.71 5.36; Ru -0.03 -1.78 -5.39; Ru -4.07 -2.52 -3.16; Ru 4.03 -2.56 -3.18; N 3.97 -2.58 3.29; Ti -1.93 0.87 5.38; Ru 5.43 -1.75 -1.12; Ru -4.05 -4.03 -1.10; Ti 2.26 -0.04 5.38; Ru 4.01 -4.18 -0.95; Ti 0.54 2.52 5.36; N -3.65 3.36 3.29; N 4.70 1.68 3.30; N -2.30 -1.29 5.40; N 3.64 -4.67 1.18; N 1.88 -2.15 5.37; Ru 2.69 4.46 -3.15; Ru -0.02 2.91 -5.41; N 2.99 4.23 3.31; Ru -2.75 4.48 -3.25; Ru -2.73 -1.77 -5.32; Ru 5.40 -0.19 -3.14; Ru 2.70 -1.77 -5.37; Ru -5.41 3.06 -0.95; N -1.55 2.97 5.37; N 2.62 2.11 5.40; Ru 2.70 2.92 -5.31; N -0.57 -3.84 5.39; Ru -2.74 2.91 -5.34; Ru 4.04 0.58 -5.31; Ru -4.09 0.58 -5.29; Ti 3.61 -4.70 3.30; Ru -1.39 -4.10 -5.31; N -4.02 1.26 5.43; Ru 1.32 -4.11 -5.38; N 6.07 -3.02 1.27; N -5.73 3.73 1.21; N 4.35 -0.45 5.43; Ti -2.67 -3.44 5.44; Ti 1.53 -4.28 5.35; Ti -4.39 -0.88 5.42; Ti 3.97 -2.58 5.40; Ti -3.65 3.40 5.39; Ti 4.71 1.70 5.42; Ti 0.18 0.42 7.46; Ti 3.00 4.26 5.43; Ru -0.02 -0.22 -7.53; Ti 6.06 -3.00 3.35; Ti -5.75 3.78 3.34; N -0.21 -1.64 7.47; Ru -5.43 4.51 -3.12; N -1.91 0.92 7.46; Ru 5.38 -1.77 -5.32; N 2.25 -0.08 7.46; Ru 4.06 -4.10 -5.33; N 0.55 2.49 7.47; Ru 1.32 2.12 -7.51; Ti -2.24 -1.30 7.48; Ru -1.37 2.11 -7.51; Ru -2.73 -0.22 -7.46; Ru 2.66 -0.22 -7.51; Ti 1.89 -2.18 7.47; N 3.61 -4.71 5.39; Ru -1.38 -2.57 -7.47; Ru 1.33 -2.56 -7.50; Ru -5.44 2.91 -5.29; Ti -1.55 3.03 7.44; Ti 2.58 2.16 7.48; Ti -0.52 -3.79 7.45; Ti -3.94 1.21 7.53; N -2.60 -3.38 7.52; Ti 4.29 -0.37 7.52; N 6.07 -3.00 5.46; N 1.52 -4.26 7.43; Ru 4.00 2.11 -7.45; Ru -0.03 4.46 -7.50; Ru -4.08 2.13 -7.42; N -4.34 -0.85 7.54; N -5.74 3.82 5.45; Ru -4.09 -2.56 -7.42; N 3.95 -2.62 7.49; Ru 4.00 -2.58 -7.49; N -3.61 3.46 7.48; N 4.67 1.68 7.54; Ru 2.64 4.44 -7.47; N 2.94 4.22 7.52; Ru -2.73 4.45 -7.48; Ru 5.36 -0.22 -7.43; Ru 6.73 -4.11 -5.30; Ti 3.57 -4.73 7.48; Ru -0.50 -0.90 9.62; Ru -1.38 0.51 -9.67; Ru 0.84 1.73 9.62; Ru 1.31 0.57 -9.72; Ru -0.04 -1.83 -9.66; Ru 2.23 -0.62 9.58; Ru -1.85 1.48 9.58; Ru -2.72 -1.79 -9.53; Ti 6.00 -2.93 7.57; Ru -0.04 2.88 -9.68; Ru 2.66 -1.77 -9.67; Ti -5.66 3.78 7.58; Ru -5.43 4.47 -7.41; Ru 0.83 -3.17 9.75; Ru -1.93 -3.16 9.61; Ru -3.27 -0.79 9.78; Ru -4.09 0.55 -9.49; Ru -2.71 2.88 -9.61; Ru 2.67 2.88 -9.65; Ru 4.00 0.54 -9.61; Ru -1.37 -4.13 -9.55; Ru -0.55 3.94 9.75; Ru 3.72 1.60 9.72; Ru 1.30 -4.16 -9.63; Ru 2.34 3.98 9.63; Ru 3.62 -3.02 9.59; Ru -3.23 3.86 9.57; Ru -4.56 1.57 9.94; Ru 5.34 -1.80 -9.52; Ru 4.98 -0.76 9.91; Ru 4.02 -4.13 -9.64; Ru -5.46 2.89 -9.47; Ru -4.53 -3.11 10.00; Ru -5.91 3.93 10.00; Ru 6.69 -4.15 -9.47"}, "run_times": ["relaxations with the learned potential PET-MAD, which propose the guest's sites, 4 runs (96 to 184 atoms): 176 to 660 s each on 16 vCPUs (AMD EPYC).", "r²SCAN relaxation, 3 runs (96 to 97 atoms): 80 to 230 s each on 8 vCPUs (AMD EPYC).", "r²SCAN single point, with a search for lower electronic states, in the DFT code, 3 runs (96 to 97 atoms): 664 to 1,018 s each on 8 vCPUs (AMD EPYC).", "PBEsol stresses of the perfect crystal, for its lattice, in the DFT code (2 atoms): 13 s on 16 vCPUs (AMD EPYC).", "PBEsol single point, with a search for lower electronic states, in the DFT code, 2 runs (96 to 97 atoms): 578 to 591 s each on 8 vCPUs (AMD EPYC).", "RPBE stresses of the perfect crystal, for its lattice, in the DFT code (2 atoms): 13 s on 16 vCPUs (AMD EPYC).", "RPBE single point, with a search for lower electronic states, in the DFT code, 2 runs (96 to 97 atoms): 536 to 588 s each on 8 vCPUs (AMD EPYC).", "r²SCAN relaxation, 9 runs (184 to 185 atoms): 279 to 628 s each on 16 vCPUs (AMD EPYC, Intel Xeon).", "r²SCAN single point, with a search for lower electronic states, in the DFT code, 6 runs (184 to 185 atoms): 1,206 to 2,230 s each on 16 vCPUs (AMD EPYC, Intel Xeon).", "r²SCAN relaxation, 5 runs (184 to 185 atoms): 19 to 26 s each on one H100.", "r²SCAN single point, with a search for lower electronic states, in the DFT code, 3 runs (185 atoms): 52 to 87 s each on one H100.", "PBEsol single point, with a search for lower electronic states, in the DFT code, 3 runs (185 atoms): 33 to 47 s each on one H100.", "PBEsol single point, with a search for lower electronic states, in the DFT code, 2 runs (184 atoms): 29 to 40 s each on one H200.", "RPBE single point, with a search for lower electronic states, in the DFT code, 3 runs (185 atoms): 32 to 47 s each on one H100.", "RPBE single point, with a search for lower electronic states, in the DFT code, 2 runs (184 atoms): 37 to 39 s each on one H200.", "r²SCAN relaxation, 6 runs (184 to 185 atoms): 19 to 28 s each on one H200.", "r²SCAN single point, with a search for lower electronic states, in the DFT code (184 atoms): 73 s on one H200."]}